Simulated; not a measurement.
{"formula": "Bi3(TeO6)(BO3)", "space_group": "P6_3", "property": "point defect", "of": {"defect": "Nd on Bi's site"}, "method": {"name": "HSE06 supercell at one k-point, with the atoms held where r²SCAN left them after a search in PBEsol, and corrected for its size, with the 4f electrons of Nd held in the core, as many as Nd³⁺ has", "program": "VASP 6.6.1, with our DFT code for the band gap and the permittivities, and pydefect 0.10.1 for the correction", "known_error": "This sort of defect wasn't checked systematically, but donors' levels deeper than 0.1 eV were 0.3 eV from measured ones on average, and anion vacancies' 0.5 eV; any level at which the 4f shell of Nd gains or loses an electron is missing, and so is any charge that needs one."}, "notes": ["Charges from +2 to −2 were calculated, in a supercell of 84 atoms whose images lie 10.6 Å apart. There, at one mean-value k-point, away from Γ, VASP relaxed 17 defect structures with PBEsol, and then, with r²SCAN, the best at each charge that the defect held. A relaxation stops, often at its first step in the second functional, once it is predicted to gain under 4 meV more in the first or 8 meV in the second, and that gain is counted. One that runs out of steps may have up to 50 meV left. The size correction (after Kumagai and Oba) uses a static permittivity of 18 to 44 by axis.", "An electron that might trap itself beside it wasn't sought.", "The remaining notes are on the crystal's structure and ground state.", "With spin–orbit coupling a gap in r²SCAN is usually too narrow, so it needn't be nearer the real one than the gap without."], "caution": "Some of these results are doubtful; see the notes after them.", "structure": {"cell": {"a": 8.798, "c": 5.87}, "sites": [["Bi", "6c", 0.0491, 0.3466, 0], ["B", "2a", 0, 0, 0.1851], ["Te", "2b", "1/3", "2/3", 0.5275], ["O", "6c", 0.079, 0.1799, 0.6798], ["O", "6c", 0.1249, 0.5842, 0.7161], ["O", "6c", 0.2141, 0.7538, 0.3395]], "relaxed_in": "r²SCAN", "starting_structure": "a measured one from the Crystallography Open Database"}, "values": {"stable_charges": null, "transition_levels": null}, "ground_state": {"method": "r²SCAN", "program": "our DFT code", "energy_above_hull_meV_per_atom": 0, "magnetic_order": "none"}, "notes_on_the_results": {"notes": ["VASP then ran HSE06 on five of the defect's structures and on the perfect cell, with the atoms held. Those are the states that were stable in r²SCAN or might become so, and the hybrid hasn't tested any other charge. The valence-band top is the perfect cell's highest level, moved by r²SCAN's step from its k-point to the true top, and the gap of 4.0 eV is HSE06's by our DFT code. These values leave out spin–orbit coupling, which narrows the ground state's gap by 0.45 eV.", "Its levels in HSE06 aren't settled, since the study in r²SCAN, with self-interaction taken out, traps a hole on it, and the hybrid binds it less than that study does, and by under 0.6 eV if at all, on a structure from that study.", "Counting from the valence-band top, the study from r²SCAN's energies, in the same gap, has (+1/0) at 0.36 eV; (0/−2) at 3.04 eV. That study's energy at a charge of +1 isn't plain r²SCAN's, whose self-interaction tends to spread a carrier. The trapped hole's energy is taken from its orbital, as calculated in the same structure without that carrier. Not all of that study's levels are settled.", "These further numbers aren't settled. By HSE06's own states, at +1, 0, −1 and −2, (+1/0) lies 0.15 eV above the valence-band top, and (0/−2) lies 0.98 eV below the conduction-band bottom.", "The remaining notes are on the crystal's structure and ground state.", "Without spin–orbit coupling, a wide gap in r²SCAN of an oxide of Bi is typically within about 10% of the measured edge of absorption."]}, "run_times": {"this_property": ["Our DFT code, HSE06 single point with band energies (28 atoms, 36 k-points, bands at 4 k-points): 3.6 min on 16 vCPUs (AMD EPYC).", "Our DFT code, r²SCAN single point with band energies (28 atoms, 80 k-points, bands at 4 k-points): 34 s on 4 vCPUs (AMD EPYC).", "Our DFT code, r²SCAN DFPT Γ-point phonons, permittivity and Born charges with their ground state (28 atoms, 36 k-points, further k-points of its own for the field's response): 1.8 min on 16 vCPUs (AMD EPYC).", "pydefect, finite-size charge corrections, 29 runs: 2 to 12 s each on 4 vCPUs (AMD EPYC), summing to 2.1 min.", "Its runs, timed or not, include those on the perfect crystal, and the semilocal search for the defect's structures."]}}